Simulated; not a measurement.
{"formula": "Y4PSe3", "space_group": "Cmmm", "property": "optical response and colour of a metal", "method": {"name": "r²SCAN", "program": "dft", "known_error": "In our tests on 21 metals, its reflectance near 633 nm missed the measured one by 4 percentage points in the median, but by 19 to 28 in copper, TiN and AuAl₂, and in an earlier test by 38 in VN."}, "notes": ["The spectrum is that of independent particles, without local fields or spin–orbit coupling. The free electrons' damping isn't calculated, but taken as 0.1 eV. The transitions between bands are smeared by 0.1 eV, and their lifetimes, which would smooth peaks and dips, are left out.", "A reflectance is a flat surface's at normal incidence, and the colour is that of its mirror reflection in daylight. They and ε are means over polarisations. The film is free-standing and has that mean ε, and the sunlight is AM1.5G. The sphere is far smaller than the wavelength, and a value for a range is a mean over photon energy. The dip is the lowest clear local minimum from 390 to 750 nm, and its place is only rough.", "The lowest plasmon is taken as the first energy at which ε₁ rises through zero with an ε₂ under 2, or under 5 if that zero is sharp. The strongest peak of energy loss can lie far higher."], "caution": "The crystal's structure or ground state is in some doubt; see the notes after the results.", "structure": {"cell": {"a": 8.19, "b": 11.502, "c": 4.034}, "sites": [["Y", "4g", 0.27, 0, 0], ["Y", "4j", 0, 0.2624, 0.5], ["P", "2c", 0.5, 0, 0.5], ["Se", "2d", 0, 0, 0.5], ["Se", "4e", 0.25, 0.25, 0]], "relaxed_in": "r²SCAN", "starting_structure": "a calculated one from the Alexandria database"}, "values": {"unscreened_plasma_energy_of_free_electrons_eV": 3.93, "least_unscreened_plasma_energy_over_polarisations_eV": 3.54, "polarisation_of_plasmon_and_onset": "along c", "lowest_plasmon_eV": 2.26, "interband_onset_eV": null, "width_of_clear_window_above_plasmon_eV": 0.0, "reflectance_percent": {"450 nm": 14, "550 nm": 20, "633 nm": 50, "650 nm": 54}, "permittivity_at_633_nm": {"ε1": -2.4, "ε2": 3.0}, "dip_in_reflectance": {"wavelength_nm": 500, "reflectance_percent": 10}, "interband_ε2": {"0.5 eV": 28, "0.75 eV": 22, "1 eV": 22, "1.25 eV": 9.9, "1.5 eV": 5.1, "2 eV": 2.7, "3 eV": 2.8, "5 eV": 7.8}, "plasmonic_quality_−ε1/ε2_at_633_nm": 0.77, "colour_CIELAB": {"L*": 57, "a*": 29, "b*": 23, "C*": 37}, "sunlight_absorbed_by_an_opaque_piece_percent": 47, "daylight_through_a_10_nm_film_percent": 77, "width_of_hyperbolic_range_eV": 0.0, "absorption_of_a_small_sphere_in_water_um2_per_um3": {"400 to 700 nm": 29, "700 to 1350 nm": 12}, "mean_interband_ε2_from_800_to_2500_nm": 16}, "ground_state": {"method": "r²SCAN", "program": "dft", "energy_above_hull_meV_per_atom": 0, "magnetic_order": "none"}, "notes_on_the_results": {"notes": ["The free electrons' plasma energy is 3.93 eV (3.5 along a, 4.0 along b and 4.2 along c). The plasmon is given for light polarised along c, where the crystal conducts best. With the transitions between bands, the lowest plasmon lies at 2.26 eV, where that polarisation's ε₁ rises through zero and ε₂, with the free electrons' part, is 1.5. By axis, the lowest plasmons are: none under 8 eV (a zero at 2.21 eV is too damped) along a, none under 8 eV (a zero at 2.24 eV is too damped) along b and 2.26 eV along c.", "Up to 8 eV, the mean ε₂ of the transitions between bands has a local peak of 8.5 at 5.3 eV. For light polarised along c, the ε₂ of the transitions between bands is already over 1 at 0.3 eV, the lowest energy that is looked at, so no onset is given. It is over 1 at the plasmon, so no clear window, in which it would stay under 1, opens there.", "At 633 nm, by axis, ε is −1.6 + 4.2i along a, −2.8 + 3.1i along b and −2.7 + 1.8i along c. Depending on the polarisation, it reflects 39% along a, 52% along b and 60% along c, a contrast of 20 points by the unrounded values.", "Between 0.5 and 5 eV, a small sphere of it in water absorbs with its most prominent peak at 1.91 eV, where its cross-section for each volume is 69 μm² per μm³ and ε is −3.2 + 1.9i for the polarisation that absorbs most. The sphere's plasmon needs ε₁ near −3.5 and a small ε₂.", "From 6.86 eV to 7.06 eV, ε₁ is negative for one polarisation and positive for another. But to count as hyperbolic it has to be larger in size than ε₂ in both, and no such range is 0.05 eV wide. Within that stretch it comes nearest at 6.94 eV, where ε is 0.35 + 7.9i along a, 0.01 + 6.7i along b and −0.35 + 7.6i along c.", "The remaining notes are on the crystal's structure and ground state.", "Learned potentials relaxed some other structures of this formula and put them higher, and DFT didn't calculate them, so one may still be lower."]}, "run_times": {"this_property": ["r²SCAN single point with independent-particle optics (8 atoms, 324 k-points, 124 bands, k·p interpolation between the k-points): 95 s on 4 vCPUs (AMD EPYC)."]}}